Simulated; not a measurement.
{"formula": "Cs3HgCd2Br9", "space_group": "P-3m1", "property": "Bader charges", "method": {"name": "r²SCAN+rVV10, with Bader's analysis of the density", "program": "our DFT code", "known_error": "In our tests on over 100 crystals, our DFT code's and VASP's mean charges of an element differed by 0.01 e in the median, and by about 0.3 e at most, in perchlorates, where our DFT code's match a calculation with all the electrons."}, "notes": ["Sites are numbered by element in the order of the structure's list, and are given only where an element's atoms differ by 0.05 e or more.", "A Bader charge is not an oxidation state: in a salt it's usually smaller, and in an alloy it also counts how the atoms share the space.", "Our own script averages the atoms' charges, and gives any maximum of the density on a bond between two like atoms of a non-metal or metalloid to those atoms.", "The values leave out spin–orbit coupling."], "caution": "The crystal's structure or ground state is in some doubt; see the notes after the results.", "structure": {"cell": {"a": 7.796, "c": 9.55}, "sites": [["Cs", "1a", 0, 0, 0], ["Cs", "2d", "1/3", "2/3", 0.3342], ["Hg", "1b", 0, 0, 0.5], ["Cd", "2d", "1/3", "2/3", 0.8354], ["Br", "3e", 0.5, 0, 0], ["Br", "6i", 0.1678, 0.8322, 0.6687]], "relaxed_in": "r²SCAN+rVV10", "starting_structure": "a calculated one from the Alexandria database"}, "values": {"mean_charges_e": {"Cs": 0.87, "Hg": 0.8, "Cd": 1.1, "Br": -0.62}, "charges_of_unlike_sites_e": {"Br1": -0.65, "Br2": -0.6}, "mean_basin_volumes_Å3": {"Cs": 39.2, "Hg": 20.3, "Cd": 16.5, "Br": 36.9}}, "ground_state": {"method": "r²SCAN+rVV10", "program": "our DFT code", "energy_above_hull_meV_per_atom": 21, "magnetic_order": "none"}, "notes_on_the_results": {"notes": ["The remaining notes are on the crystal's structure and ground state.", "At its size, the gap in r²SCAN+rVV10 is typically 20 to 40% too narrow, by our tests, and can be under half the real one."]}, "run_times": {"this_property": ["Our DFT code, r²SCAN+rVV10 single point with Bader charges (15 atoms, 100 k-points): 60 s on 4 vCPUs (Intel Xeon)."]}}